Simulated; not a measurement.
{"formula": "CdCON2H4Cl2", "space_group": "P-1", "property": "point defect", "of": {"defect": "S on N's site", "site_is_one_of": [["N", "2i", 0.2288, 0.8386, 0.4151], ["N", "2i", 0.4802, 0.0613, 0.8011]]}, "method": {"name": "DD-RSH-CAM supercell at one k-point, with the atoms held where r²SCAN+rVV10 left them after a search in PBEsol, and corrected for its size", "program": "VASP 6.6.1, with our DFT code for the band gap and the permittivities, and pydefect 0.10.1 for the correction", "known_error": "Seventeen donors' levels were 0.19 eV from measured ones on average, but the six deeper than 0.1 eV were 0.4 off and the worst 1.7."}, "notes": ["Charges from +1 to −1 were calculated, in a supercell of 88 atoms whose images lie 10.4 Å apart. There, at one mean-value k-point, away from Γ, VASP relaxed twelve defect structures with PBEsol, and then, with r²SCAN+rVV10, the best at each charge that the defect held. A relaxation stops, often at its first step in the second functional, once it is predicted to gain under 4 meV more in the first or 8 meV in the second, and that gain is counted. One that runs out of steps may have up to 50 meV left. The size correction (after Kumagai and Oba) uses a static permittivity of 4.6 to 6.9 by axis.", "Only the nearest neighbours are listed, so longer bonds may be left out.", "In our tests on nine oxides of Zn, Cd or main-group metals, DD-RSH-CAM's gap was always wider than the measured one, by 0.7 eV on average. So this gap may be too wide, and levels may lie nearer one edge or both than is given.", "The remaining notes are on the crystal's structure and ground state.", "The gap in r²SCAN+rVV10 is typically 20 to 30% too narrow, by our tests."], "caution": "Some of these results are doubtful; see the notes after them.", "values": {"host_band_gap_eV": 7.36, "stable_charges": [1, -1], "transition_levels": [{"charges": "+1/-1", "above_valence_band_eV": 4.69, "below_conduction_band_eV": 2.67}]}, "structure": {"cell": {"a": 3.739, "b": 8.072, "c": 9.648, "alpha": 76.63, "beta": 85.81, "gamma": 83.45}, "sites": [["Cd", "2i", 0.2633, 0.3823, 0.1828], ["C", "2i", 0.3221, 0.9713, 0.3135], ["O", "2i", 0.2145, 0.1228, 0.3245], ["N", "2i", 0.2288, 0.8386, 0.4151], ["N", "2i", 0.4802, 0.0613, 0.8011], ["H", "2i", 0.0828, 0.8579, 0.5041], ["H", "2i", 0.3343, 0.7182, 0.4134], ["H", "2i", 0.3727, 0.182, 0.801], ["H", "2i", 0.3698, 0.964, 0.8697], ["Cl", "2i", 0.19, 0.695, 0.9894], ["Cl", "2i", 0.2933, 0.5015, 0.6816]], "relaxed_in": "r²SCAN+rVV10", "starting_structure": "a measured one from the Crystallography Open Database"}, "ground_state": {"method": "r²SCAN+rVV10", "program": "our DFT code", "energy_above_hull_meV_per_atom": 11, "magnetic_order": "none"}, "notes_on_the_results": {"notes": ["VASP then ran DD-RSH-CAM on three of the defect's structures and on the perfect cell, with the atoms held. Those are the states that were stable in r²SCAN or might become so, and the hybrid hasn't tested any other charge. The valence-band top is the perfect cell's highest level, moved by r²SCAN's step from its k-point to the true top, and the gap of 7.4 eV is DD-RSH-CAM's by our DFT code. DD-RSH-CAM's share of exact exchange falls from 100% at short range to 35% at long range, which is the inverse of the crystal's electronic permittivity, and is half way between at 0.4 Å.", "As the Fermi level rises through the gap, the defect's charge goes from +1 to −1. (+1/−1) lies 4.69 eV above the valence-band top and 2.67 eV below the conduction-band bottom. It takes more than one electron at once (negative U), and there the charge 0 lies 0.42 eV higher.", "Counting from the valence-band top, the study from r²SCAN+rVV10's energies, in HSE06's gap of 5.3 eV, has (+1/−1) at 3.26 eV. That puts (+1/−1) 1.99 eV below HSE06's conduction-band bottom.", "At a charge of +1, it has 2 H at 1.36 to 1.42 Å and 1 C at 1.87 Å, where N had 2 H at 1.01 Å and 1 C at 1.34 Å, and lies 0.5 Å off the site, and one H atom has moved 1.5 Å off its site. At a charge of −1, it has 1 H at 1.35 Å and 1 C at 1.76 Å, where N had 2 H at 1.01 Å and 1 C at 1.34 Å (of which 1 H is now 2.71 Å away), and one H atom has moved 2.2 Å away from the defect's site.", "At a charge of +1, DD-RSH-CAM leaves a force of 1.1 eV/Å, net of any in the perfect cell, on an atom, so that state might gain up to some tenths of an eV by relaxing.", "At a charge of −1 at least one starting structure didn't settle, or rearranged the whole cell, and is left out. It didn't settle on every site, so a lower one may have been missed."]}, "run_times": {"this_property": ["Our DFT code, r²SCAN DFPT permittivity and Born charges with their ground state (22 atoms, 36 k-points, further k-points of its own for the field's response): 31 s on 16 vCPUs (AMD EPYC).", "Our DFT code, RPA@r²SCAN dielectric matrix at one q-point with its ground state (22 atoms, 3 k-points, 1,173 empty bands, 150 eV screening cutoff): 42 s on 16 vCPUs (Intel Xeon).", "Our DFT code, DD-RSH-CAM single point (22 atoms, 20 k-points): 80 s on 16 vCPUs (Intel Xeon).", "Our DFT code, DD-RSH-CAM's screened stand-in single point with band energies (22 atoms, 20 k-points, bands at 2 k-points): 98 s on 16 vCPUs (AMD EPYC).", "Our DFT code, r²SCAN single point (22 atoms, 36 k-points): 17 s on 4 vCPUs (AMD EPYC).", "Our DFT code, r²SCAN single point (22 atoms, 144 k-points): 12 s on 16 vCPUs (AMD EPYC).", "Our DFT code, r²SCAN single point with band energies, 2 runs (22 atoms, 36 k-points): 7 s (bands at 29 k-points) and 14 s (bands at 131 k-points) on 16 vCPUs (AMD EPYC).", "Our DFT code, HSE06 single point with band energies (22 atoms, 20 k-points, bands at 2 k-points): 46 s on 16 vCPUs (AMD EPYC).", "Our DFT code, r²SCAN single point with band energies (22 atoms, 96 k-points, bands at 4 k-points): 9 s on 16 vCPUs (AMD EPYC).", "Our DFT code, r²SCAN DFPT Γ-point phonons, permittivity and Born charges with their ground state (22 atoms, 36 k-points, further k-points of its own for the field's response): 41 s on 16 vCPUs (AMD EPYC).", "pydefect, finite-size charge corrections, 15 runs: 2 to 4 s each on 4 vCPUs, summing to 36 s.", "Its runs, timed or not, include those on the perfect crystal, and the semilocal search for the defect's structures."]}}